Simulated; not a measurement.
{"formula": "Cu2AuSi", "space_group": "Pnma", "property": "orbital make-up of the electronic states", "method": {"name": "r²SCAN, with Löwdin's projections of the states", "program": "our DFT code", "known_error": "In our tests on 61 crystals, our DFT code and VASP agreed within 0.05 eV on a centre and 1 point on a share nine times in ten, but another choice of orbitals often changes a share by 10 to 60% of itself, and typically moves a centre by 0.1 eV, or by 0.3 for an early metal's d and 0.7 for a metal's p."}, "notes": ["Our DFT code projects the states on free atoms' orbitals, made orthogonal by Löwdin's method, and our own script averages over energy, so counts and shares are approximate.", "A shell's centre is the mean energy of the middle 80% of its filled states, over all its element's atoms, and its marks are the means around their 10% and 90% points. Its count includes its share of the bonds, so a formally empty shell has one too.", "Energies are from the Fermi level, and states are counted down to −12 eV, or −17 for Si 3p. A shell may have gaps between its marks, so its centre is a mean and needn't be a level. Weight in a distant band can pull a mark far out, and the centre too.", "Densities of states are of both spins, and are converged to about 5%, except beside narrow peaks and in dips. Those at the Fermi level are averaged over about 0.1 eV, so beside a steep edge they take in its tail.", "The rest of the states lies in shells that aren't named, such as most elements' outer s, or in no orbital, as between the atoms. Most metals' empty p shells aren't projected on, so their neighbours' counts and shares take in part of that weight.", "These states are calculated without spin–orbit coupling, which would split Au 5d."], "values": {"filled_shells": {"Cu 3d": {"electrons_per_atom": 9.8, "centre_eV": -3.39, "lower_mark_eV": -4.9, "upper_mark_eV": -2.4}, "Au 5d": {"electrons_per_atom": 9.6, "centre_eV": -5.36, "lower_mark_eV": -7.0, "upper_mark_eV": -3.1}, "Si 3p": {"electrons_per_atom": 3.5, "centre_eV": -4.46, "lower_mark_eV": -7.6, "upper_mark_eV": -0.7}}, "states_at_the_fermi_level_per_eV_per_atom": 0.35, "mean_states_per_eV_per_atom_in_ranges_from_the_fermi_level": {"−1.5 to 0 eV": 0.35, "−0.3 to 0 eV": 0.34, "0 to 0.3 eV": 0.32, "0 to 1.5 eV": 0.18}, "shares_at_the_fermi_level_percent": {"Si 3p": 43, "Cu 3d": 22, "Au 5d": 9, "the rest": 26}, "states_at_the_fermi_level_per_eV_per_atom_of_its_element": {"Cu 3d": 0.16, "Au 5d": 0.13, "Si 3p": 0.61}}, "structure": {"cell": {"a": 7.013, "b": 7.152, "c": 4.486}, "sites": [["Cu", "8d", 0.1631, 0.0654, 0.089], ["Au", "4c", 0.0133, 0.25, 0.5841], ["Si", "4c", 0.3599, 0.25, 0.422]], "relaxed_in": "r²SCAN", "starting_structure": "a calculated one from the Alexandria database"}, "ground_state": {"method": "r²SCAN", "program": "our DFT code", "energy_above_hull_meV_per_atom": 57, "magnetic_order": "none"}, "notes_on_the_results": {"notes": ["Within 1.5 eV of the Fermi level the density of states, per eV and atom and averaged over about 0.1 eV, is highest (0.44) at the lower end of that range. Within 1.5 eV of the Fermi level it is lowest (0.11) at +1.00 eV."]}, "run_times": {"this_property": ["Our DFT code, r²SCAN single point with density of states (16 atoms, 200 k-points, 1,350-point k-mesh for the density of states): 26 s on 16 vCPUs (AMD EPYC)."]}}